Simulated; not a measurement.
{"step": "Co(CO)3(NO)* → Co(CO)3* + NO*", "covered_by": "CO*, 4 in the cell, or 3.4 a nm²", "face": "CoSi(100)", "about": "Part of a network of reactions for the thermal atomic layer deposition of CoSi on itself. The slab was cut from the crystal at rev-vdW-DF2's lattice (a = 4.419 Å), and is 7.5 Å thick, with its lowest 50% of atoms held and Co and Si outermost. In rev-vdW-DF2 it had the lowest surface energy, by only 1 to 3%, of 29 endings of 6 low-index faces that aren't polar, each in its smallest cell, at chemical potentials midway between those of the film's equilibria with its two neighbouring solids. In rev-vdW-DF2's tests of this slab with Cl, CO and an adatom, a finer k-mesh than the energies' moved an energy of adsorption by up to 0.008 eV (0.5%), a wider cell (where the site was the same) by 0.005 eV (0.3%), and more held layers by 0.01 eV (0.7%), where the percentages are of those energies' mean size. The clean slab has no moment in rev-vdW-DF2, but r²SCAN+rVV10 has a magnetic state that is 20 meV an atom lower, which isn't used.", "method": "Plane-wave PAW DFT in our DFT code. rev-vdW-DF2 made the structures and vibrations, from starts that learned potentials proposed, and r²SCAN+rVV10, optB88-vdW and RPBE are single points on those structures. optB88-vdW is close kin to rev-vdW-DF2, so their agreement shows little. RPBE has no dispersion, so it binds large fragments too weakly, to the slab and to each other. A star marks what is adsorbed. Energies are electronic, with no zero-point energy unless they say so. PET-MAD ran with D3 dispersion. The slab is Co48Si48, with its lowest 48 atoms held, in a cell of 1.17 nm² by 25 Å, with a dipole correction. Its k-mesh is 2×2 shifted for structures and 3×3 for energies, which are extrapolated from a Gaussian smearing of 0.2 eV. Each energy had a search for lower electronic states. rev-vdW-DF2's also tested for a magnet, and the other methods have spin only where it found one. In a bond or a structure the slab's atoms are marked (s) and the layer's (l), and z is from the slab's highest atom under the layer alone. Atoms count as bonded within 1.22 times the sum of their covalent radii plus 0.1 Å, and hollows of different stacking aren't told apart. Wavenumbers are with the slab held still, so by the reduced mass the stretch of a bond to one of its atoms is too low, by up to about half where that atom is much the lighter. The layer is held still too, so the stretch of a heavy atom's bond to one of its light atoms can be several times too low. The layer's copies are spectators, and whatever the equation names is added to them. Every structure has that same count, which stay whole on the slab but are arranged anew, and its energy is taken against the layer alone, as its own search arranged it, which needn't be the lowest way. What is added can squeeze the spectators into the rest of a small cell, which can cost more than on a wide face at this coverage. Only a metal atom that is added, bare or in a complex, may bond to spectators, and not if one of its ligands is their like. Any other bond to one counts as another species, and so as another step. Whether such a layer would form, or last at a process's temperature, isn't tested here. Each reactant and product is at its lowest found, in a cell of its own with the whole layer. But Co(CO)3(NO)* was sought by landing the free molecule, so a lower form may lie behind a barrier. A path may pass through such a form, and the values still count from the given one.", "the_layer_alone_in_rev-vdW-DF2": {"copies_by_their_bonds": {"C to 1 Co": 4}}, "search": "The learned potential PET-MAD began 18 scans and 40 guesses with the bonds half made, tried tops in 112 further arrangements of the spectators, and refined the lowest. DFT tried 2 of its lowest paths, and a lower one may exist. Moves between sites, of the spectators too, are taken to be faster than the step.", "known_errors": ["Against 15 barriers of small molecules on Ru, Rh, Ir and NiAl, derived from measurements (three are those of functionals that match molecular beams, one of them RPBE), the mean absolute error was 0.41 eV (46% of the mean size) in rev-vdW-DF2, 0.50 (55%) in r²SCAN+rVV10, 0.35 (39%) in optB88-vdW and 0.16 (18%) in RPBE. On average rev-vdW-DF2 put the 7 from the gas 0.56 eV (77%) too low, the 5 splittings on the surface 0.29 eV (31%) too low and the 3 recombinations 0.28 eV (22%) too high. In rev-vdW-DF2, 29 differences between them of over 0.2 eV (0.87 on average) were 58% off, and 86% had the right sign. So rev-vdW-DF2 missed our pass mark (0.2 eV and 25%, with differences under 50% off and 85% right in sign). RPBE met it. Trends between faces are barely tested. No measured case had a halogen, a precursor or a large ligand, or was on Mo or a silicide.", "In all 26 whole reactions that were checked against tabulated enthalpies (of metal halides, carbonyls and RuO₄), all four methods put the way from the gaseous precursor to the film too far uphill, by a mean 1.6 to 1.9 eV a molecule (47% to 57% of the mean size). Their spread doesn't show this error, and how it's shared among the steps is unknown.", "That check is of clean faces. Among spectators only two values were checked, water's binding among O on Ru and CO's barrier to burning among O on Rh (with 0.44 of a layer, against the measured 0.5), and the mean absolute error was 0.18 eV (20% of the mean size) in rev-vdW-DF2, 0.33 (37%) in r²SCAN+rVV10, 0.18 (21%) in optB88-vdW and 0.27 (30%) in RPBE. These are too few for a pass.", "A lower arrangement may exist. A fragment that is no step's reactant has seldom had such a start.", "Of 161 random states and tops on covered faces, a search twice as long from another seed found one lower by over 0.1 eV for 29 (18%), by 1.12 eV at most, and only a higher one for 25. It found one for 1 of the 2 that had none.", "In 14 random cases with no spin in the narrower cells, VASP's r²SCAN+rVV10 gave the saddles' heights over their two ends within 0.008 eV of this program's on average (1.0% of their mean size), and 0.04 eV at worst."], "outcome": "The top is a saddle that was converged on DFT's forces, with a negative curvature along its mode. DFT relaxations from its two sides gave the structures before and after it. Those could stop at 0.05 eV/Å, so either may be a shelf and no true minimum.", "top_above_the_reactants_eV": {"covered": {"rev-vdW-DF2": 0.52, "r²SCAN+rVV10": 0.62, "optB88-vdW": 0.52, "RPBE": 0.48, "range": "0.14 eV, 26% of their mean size (0.10 eV without RPBE)"}}, "top_above_the_free_molecule_eV": {"covered": {"rev-vdW-DF2": -1.49, "r²SCAN+rVV10": -1.82, "optB88-vdW": -1.54, "RPBE": 0.29, "range": "2.11 eV, 164% of their mean size (0.33 eV without RPBE)", "signs": "differ, but only by RPBE's"}}, "entrance": "PET-MAD pressed the molecule through the layer onto the slab and lifted it off in several ways, and DFT relaxed only the highest point of the lowest one or two, with the height of its centre held and springs that keep its bonds from stretching far, which can raise it. A point whose layer then moved by over 0.8 Å is passed over, so the easiest way in may be lower. It lay 4.4 Å from the slab, and at -0.21 eV against the free molecule in rev-vdW-DF2. So no clear barrier over the gas was seen, but the potential may hide one further in.", "rates": {"about": "By transition-state theory, at kT/h over the highest in free energy of the top and the two sides, with no tunnelling, diffusion or count of equivalent paths. Where two fragments meet, a constant is per site, and is to be multiplied by both coverages. The adsorbate's atoms vibrate harmonically on a rigid slab, with imaginary modes and those under 50 cm⁻¹ raised to that, which understates the entropy of what is loosely bound. They leave out the layer's own vibrations and the entropy of its arrangements. The products apart have no energy here, so no rise to them is counted.", "°C": [200, 300, 400], "forward": {"rev-vdW-DF2_zero_point_change_to_the_top_eV": -0.04, "rev-vdW-DF2_prefactor_over_the_top_at_300_°C_per_s": "5.1e+12", "log10_rate_constant_per_s": {"rev-vdW-DF2": [7.5, 8.5, 9.1], "r²SCAN+rVV10": [6.4, 7.5, 8.3], "optB88-vdW": [7.6, 8.5, 9.1], "RPBE": [7.9, 8.8, 9.4], "range": [1.5, 1.3, 1.1], "range_without_RPBE": [1.2, 1.0, 0.8]}}, "from_the_gas": {"about": "Of an ideal gas that is trapped at every collision, and then either leaves or takes this step, on 15 sites a nm². It assumes a free way to where the path begins, which may be a ready hole in the layer, so the real chance may be orders of magnitude lower.", "collisions_per_site_and_s_at_10_Pa": [6100.0, 5600.0, 5100.0], "log10_chance_per_collision_if_the_way_in_is_free": {"rev-vdW-DF2": [0.0, 0.0, 0.0], "r²SCAN+rVV10": [0.0, 0.0, 0.0], "optB88-vdW": [0.0, 0.0, 0.0], "RPBE": [-9.8, -9.2, -8.7], "range": [9.8, 9.2, 8.7], "range_without_RPBE": [0.0, 0.0, 0.0]}}}, "in_rev-vdW-DF2": {"apart": {"Co(CO)3(NO)*": "Co to 1 Co and 1 Si; C to 1 Co; N to 1 Co; O to 1 Si"}, "along_the_path": {"before": {"eV_against_the_top_on_the_structures_mesh": -0.03, "parting_Co1–N8_Å": 2.07, "bonded": "Co to 2 Co and 1 Si; C to 1 Co; N to 1 Si; O to 1 Co"}, "top": {"eV_against_the_top_on_the_structures_mesh": 0.0, "parting_Co1–N8_Å": 2.37, "bonded": "Co to 2 Co and 1 Si; C to 1 Co; N to 1 Si; O to 1 Co"}, "after": {"eV_against_the_top_on_the_structures_mesh": -0.09, "parting_Co1–N8_Å": 3.0, "bonded": "Co to 2 Co and 1 Si; C to 1 Co; N to 1 Si; O to 1 Co"}}, "at_the_top": {"bonds_to_the_slab_Å": {"Co1–Si(s)": [2.37], "Co1–Co(s)": [2.56, 2.74], "C2–Co(s)": [1.84], "N8–Si(s)": [1.81], "O9–Co(s)": [1.89]}, "own_bonds_Å": {"Co1–C2": 2.02, "C2–O3": 1.17, "Co1–C4": 1.78, "C4–O5": 1.15, "Co1–C6": 1.75, "C6–O7": 1.15, "N8–O9": 1.31}, "bader_charge_e": -1.16, "bader_charges_e": {"Co1": 0.52, "C2": 0.78, "O3": -1.08, "C4": 1.02, "O5": -1.08, "C6": 0.92, "O7": -1.08, "N8": -0.61, "O9": -0.55}, "work_function_eV": {"the_layer_alone": 5.53, "with_it": 5.82}, "wavenumbers_cm-1": "98i 54 63 70 84 105 112 125 159 219 250 343 356 380 391 401 415 443 497 513 518 555 616 1012 1852 1996 2037", "to_the_nearest_spectators_Å": ["Co1–C(l) 3.07", "O7–O(l) 3.19", "N8–C(l) 3.28"], "structure_Å": "Co1 0.00 0.00 1.66; C2 -1.46 1.38 1.73; O3 -1.75 2.07 2.64; C4 1.00 0.23 3.12; O5 1.59 0.30 4.10; C6 -1.01 -1.18 2.47; O7 -1.65 -1.91 3.09; N8 1.57 1.77 1.53; O9 1.01 2.95 1.56; Co(s) 0.77 0.20 -0.96; Si(s) -0.77 -1.35 -0.12; Co(s) -1.71 0.88 -0.03; Si(s) 2.45 1.67 -0.05; Co(s) 1.23 3.99 0.00; C(l) 1.75 -2.51 1.75; O(l) -4.83 -2.12 2.92; C(l) 4.72 0.89 1.73"}}, "notes": ["The clean face's top is no saddle."], "doubts": ["Some of these results are doubtful; see the notes after them."], "notes_on_the_results": {"doubts": ["In rev-vdW-DF2 1 of 7 starts of Co(CO)3(NO)* didn't stay as they were. The lowest of those became CoN(CO)2* + CO* + O*, 2.31 eV below the given state, which may be short-lived.", "On PET-MAD 15 of 56 starts of Co(CO)3(NO)* broke up, so it may split where it reaches the slab, as most of those starts put it in a ready hole in the layer. Its state is only the lowest that stayed whole."]}, "run_times": ["a search for a fragment's layers with the learned potential PET-MAD (132 atoms): 5,881 s on 16 vCPUs (AMD EPYC).", "anneals by molecular dynamics, and relaxations with a learned potential, and not DFT (104 atoms): 109 s on one shared H100.", "relaxations with a learned potential, and not DFT (104 atoms): 1 s on one shared H100.", "rev-vdW-DF2 relaxation of a slab in our DFT code, 5 runs (104 atoms): 105 to 282 s each on 16 vCPUs (AMD EPYC, Intel Xeon).", "rev-vdW-DF2 single point on a slab in our DFT code, with a search for lower electronic states, 3 runs (104 to 113 atoms): 33 to 728 s each on 16 vCPUs (AMD EPYC).", "a search for a fragment's poses with the learned potential PET-MAD (105 atoms): 2,188 s on 16 vCPUs (AMD EPYC).", "a search for a step's saddles with the learned potential PET-MAD, 2 runs (105 to 113 atoms): 3,430 to 4,197 s each on 16 vCPUs (AMD EPYC).", "a search for a fragment's poses among spectators with the learned potential PET-MAD (113 atoms): 1,710 s on 16 vCPUs (Intel Xeon).", "rev-vdW-DF2 search for a saddle and its ends in our DFT code, with the learned potential PET-MAD choosing the steps (113 atoms): 1,856 s on 16 vCPUs (Intel Xeon).", "r²SCAN+rVV10 single point on a slab in our DFT code, with a search for lower electronic states, 2 runs (104 to 113 atoms): 232 to 368 s each on 16 vCPUs (AMD EPYC, Intel Xeon).", "optB88-vdW single point on a slab in our DFT code, with a search for lower electronic states, 2 runs (104 to 113 atoms): 113 to 158 s each on 16 vCPUs (AMD EPYC, Intel Xeon).", "RPBE single point on a slab in our DFT code, with a search for lower electronic states, 2 runs (104 to 113 atoms): 48 to 71 s each on 16 vCPUs (AMD EPYC).", "rev-vdW-DF2 force constants of an adsorbate by finite differences in our DFT code, 2 runs (113 atoms): 560 to 886 s each on 16 vCPUs (AMD EPYC, Intel Xeon)."]}